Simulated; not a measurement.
{"formula": "Fe3Rh4Ir", "space_group": "Pmma", "property": "altermagnetism and spin splitting", "method": {"name": "r²SCAN", "program": "dft", "known_error": "Its classing of a given order agreed with a second analysis for all 137 antiferromagnets in our tests, so it is as sure as the calculated order and structure."}, "notes": ["The values leave out spin–orbit coupling.", "The remaining notes are on the crystal's structure and ground state.", "r²SCAN puts the magnetic metals Cr, Fe and Co too low in energy beside many of their compounds, so one that has been made can seem unstable, most of all where that element is among its competing phases.", "r²SCAN can give a metal moments that are too large, or that the real one lacks, and can choose the wrong order."], "structure": {"cell": {"a": 8.708, "b": 5.393, "c": 4.55}, "sites": [["Fe", "2a", 0, 0, 0], ["Fe", "2e", 0.25, 0, 0.3644], ["Fe", "2f", 0.25, 0.5, 0.3473], ["Rh", "4h", 0, 0.2489, 0.5], ["Rh", "4k", 0.25, 0.2475, 0.8576], ["Ir", "2b", 0, 0.5, 0]], "relaxed_in": "r²SCAN", "starting_structure": "a calculated one from the Alexandria database"}, "values": {"is_altermagnet": false, "largest_spin_moment_within_a_sphere_μB": 3.32, "best_other_order_less_best_altermagnet_meV_per_magnetic_atom": -38}, "ground_state": {"method": "r²SCAN", "program": "dft", "energy_above_hull_meV_per_atom": 78, "magnetic_order": "antiferromagnetic"}, "notes_on_the_results": {"notes": ["In the calculated order, spins are parallel out to 2.70 Å, and opposed in all of the Fe1–Fe2 pairs at 2.74 Å and in none at 3.62 Å. An element's sites are numbered as they come in the structure. The real crystal's pattern can be another.", "It isn't an altermagnet, since a translation takes one spin's atoms to the other's, which makes the two spins' bands the same at every k-point. Of the orders that were searched, the best altermagnet lies 38 meV per Fe higher. That compares the best order of each sort on the structure and k-points of the search's rougher runs, and so leaves out what each gains by relaxing."]}}